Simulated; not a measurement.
{"formula": "V2RhPtH", "space_group": "P4/mmm", "property": "magnetic ground state among collinear orders", "method": {"name": "r²SCAN", "program": "dft", "known_error": "On metals of V to Ni other than oxides and halides in our tests, it told rightly whether a magnet has a net moment or is an antiferromagnet in 82 of 96, made strong magnets' net moments 14% too large on average, and gave moments to 13 of 22 that have no magnetic order. Its competing phases and elements may have used any of our builds. Put on one zero, their energies agreed within 0.13 meV per atom in nine of ten, but about one magnetic run in fifty ended in another state."}, "notes": ["The moments are spins alone, and a site's is that within a sphere whose radius is about 0.4 of its atom's shortest bond.", "The values with spin–orbit coupling rest on a further run, with no atom moved and the spins started along c. All the others leave it out.", "Plain r²SCAN's moments in the antiferromagnetic metals that we tested were about right where the measured ones are large, but 1 to 2 μB too high where those are about 2 μB or less. Plain r²SCAN also gives moments, small or large, to many metals that have no magnetic order."], "caution": "Some of these results are doubtful; see the notes after them.", "structure": {"cell": {"a": 3.869, "c": 3.821}, "sites": [["V", "2e", 0, 0.5, 0.5], ["Rh", "1a", 0, 0, 0], ["Pt", "1c", 0.5, 0.5, 0], ["H", "1b", 0, 0, 0.5]], "relaxed_in": "r²SCAN", "starting_structure": "a calculated one from the Open Quantum Materials Database"}, "values": {"magnetic_order": "antiferromagnetic", "kind_of_order_is_decided_in_this_method": true, "net_moment_μB_per_formula_unit": 0.0, "site_moments_μB": {"V": [0.81, -0.81]}, "with_spin_orbit": {"sizes_of_spin_moments_μB": {"V": 0.74}}, "without_it_on_the_same_k_points": {"sizes_of_spin_moments_μB": {"V": 0.76}}, "list_of_orders": [{"order": "the ground state's order (spins opposed in all of the V–V pairs at 2.71 Å and none of the other V–V pairs at 3.84 Å)", "energy_meV_per_magnetic_atom": -26}, {"order": "spins opposed in all of the V–V pairs at 2.71 Å and half of the other V–V pairs at 3.84 Å (0.5 μB on V)", "energy_meV_per_magnetic_atom": -12.8}, {"order": "spins opposed in half of the V–V pairs at 2.71 Å and all of the other V–V pairs at 3.84 Å (0.4 μB on V)", "energy_meV_per_magnetic_atom": -2.2}, {"order": "no moments", "energy_meV_per_magnetic_atom": 0}]}, "ground_state": {"method": "r²SCAN", "program": "dft", "energy_above_hull_meV_per_atom": 12}, "notes_on_the_results": {"notes": ["By their coarse meshes of k-points, the list's energies can be several meV off.", "Spins are opposed in all of the V–V pairs at 2.74 Å and in none at 3.82 Å. The spins form alternating (100) layers, 1.9 Å apart. Only some starts reach its moments, and DFT often gives such a metal moments that the real one lacks, so this one's may not be real.", "This is the lowest state found from nine collinear starts. The list's distances and energies, per V, are from rougher runs with fewer k-points, on the structure relaxed from parallel spins. With the two compared states relaxed and with the full k-points, this state lies 28 meV per V below the state without moments. The list leaves out further states, from −0.5 up."]}}